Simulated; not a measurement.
{"formula": "BaCaGa2Si2", "space_group": "P6_3/mmc", "property": "optical response and colour of a metal", "method": {"name": "r²SCAN", "program": "dft", "known_error": "In our tests on 21 metals, its reflectance near 633 nm missed the measured one by 4 percentage points in the median, but by 19 to 28 in copper, TiN and AuAl₂, and in an earlier test by 38 in VN."}, "notes": ["The spectrum is that of independent particles, without local fields or spin–orbit coupling. The free electrons' damping isn't calculated, but taken as 0.1 eV. The transitions between bands are smeared by 0.1 eV, and their lifetimes, which would smooth peaks and dips, are left out.", "A reflectance is a flat surface's at normal incidence, and the colour is that of its mirror reflection in daylight. They and ε are means over polarisations. The film is free-standing and has that mean ε, and the sunlight is AM1.5G. The sphere is far smaller than the wavelength, and a value for a range is a mean over photon energy.", "The lowest plasmon is taken as the first energy at which ε₁ rises through zero with an ε₂ under 2, or under 5 if that zero is sharp. The strongest peak of energy loss can lie far higher. Over 8 eV ε₁ often grazes zero, so the plasmon can be many eV wide, and another zero could have counted. Its energy hasn't been tested against measurement."], "values": {"unscreened_plasma_energy_of_free_electrons_eV": 3.56, "least_unscreened_plasma_energy_over_polarisations_eV": 2.86, "polarisation_of_plasmon_and_onset": "across c", "lowest_plasmon_eV": 12.2, "interband_onset_eV": null, "reflectance_percent": {"450 nm": 43, "550 nm": 40, "633 nm": 37, "650 nm": 36}, "permittivity_at_633_nm": {"ε1": 14, "ε2": 9.5}, "interband_ε2": {"0.5 eV": 14, "0.75 eV": 17, "1 eV": 7.3, "1.25 eV": 6.4, "1.5 eV": 5.3, "2 eV": 11, "3 eV": 14, "5 eV": 7.1}, "colour_CIELAB": {"L*": 70, "a*": -2, "b*": -3, "C*": 3}, "sunlight_absorbed_by_an_opaque_piece_percent": 59, "daylight_through_a_10_nm_film_percent": 31, "width_of_hyperbolic_range_eV": 0.0, "absorption_of_a_small_sphere_in_water_um2_per_um3": {"400 to 700 nm": 11, "700 to 1350 nm": 9.4}, "mean_interband_ε2_from_800_to_2500_nm": 9.8}, "structure": {"cell": {"a": 4.158, "c": 19.304}, "sites": [["Ba", "2b", 0, 0, 0.25], ["Ca", "2a", 0, 0, 0], ["Ga", "4f", "1/3", "2/3", 0.1216], ["Si", "4f", "1/3", "2/3", 0.6089]], "relaxed_in": "r²SCAN", "starting_structure": "a calculated one from the Open Quantum Materials Database"}, "ground_state": {"method": "r²SCAN", "program": "dft", "energy_above_hull_meV_per_atom": 5, "magnetic_order": "none"}, "notes_on_the_results": {"notes": ["The free electrons' plasma energy is 3.56 eV (3.9 across c and 2.9 along c). The plasmon is given for light polarised across c, where the crystal conducts best. That polarisation's ε₁ first rises through zero at 1.14 eV, but with an ε₂ of 5.4 that is too damped to count as a plasmon. The lowest zero that is sharp, or has little loss, is the plasmon at 12.20 eV.", "Up to 8 eV, the mean ε₂ of the transitions between bands has local peaks of 18 at 0.7 eV, 18 at 2.6 eV and 16 at 3.5 eV. For light polarised across c, the ε₂ of the transitions between bands is already over 1 at 0.3 eV, the lowest energy that is looked at, so no onset is given. A clear window, in which it stays under 1 just above the plasmon, is looked for only where the plasmon lies under 5 eV.", "At 633 nm, by axis, ε is 19 + 12i across c and 5.6 + 4.6i along c. Depending on the polarisation, it reflects 44% across c and 24% along c, a contrast of 20 points.", "Between 0.5 and 5 eV, a small sphere of it in water absorbs with its most prominent peak at 1.09 eV, where its cross-section for each volume is 15 μm² per μm³ and ε is −1.5 + 6.2i for the polarisation that absorbs most. By 5 eV that cross-section has risen further, to 70. The sphere's plasmon needs ε₁ near −3.5 and a small ε₂.", "From 3.50 eV to 5.49 eV, ε₁ is negative for one polarisation and positive for another, and that is the widest of several such stretches. But to count as hyperbolic it has to be larger in size than ε₂ in both, and no such range is 0.05 eV wide. Within that stretch it comes nearest at 4.38 eV, where ε is −6.0 + 11i across c and 5.9 + 11i along c."]}, "run_times": {"this_property": ["r²SCAN single point with independent-particle optics (12 atoms, 363 k-points, 157 bands, k·p interpolation between the k-points): 2.3 min on 4 vCPUs (Intel Xeon)."]}}